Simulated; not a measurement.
{"title": "CH₃F breaking the Si–O back bond of (*NH)₂(*O)SiF, on α-cristobalite SiO₂(101) with 4.9 single silanols per nm²", "sort": "cleavage of a back bond", "process": "chemical etching, by neutral molecules or atoms in a vacuum, with no ions, light or solvent", "equation": "(*NH)₂(*O)SiF + CH₃F(g) → (*NH)₂SiF₂ + *OCH₃", "notation": "A star marks an atom that is bound to the rest of the solid, a dot a dangling bond, and (g) one molecule or atom in the gas.", "surface": "α-cristobalite SiO₂(101) with 4.9 single silanols per nm². NH took the place of two of the O atoms that bind the reacting atom to the solid. On the reacting Si atom, F took the place of OH.", "molecules": ["CH₃F, fluoromethane"], "series": [{"series": "A molecule breaks one of a surface atom's bonds (the proton's relay: none; the surface: α-cristobalite SiO₂(101) with 4.9 single silanols per nm²; the site: 1; the bond: to *O (a back bond); the atom's end groups: F; the atom's bonds to the solid: 3; the atom's replaced neighbours: 2 NH)", "what_changes": "the etchant", "here": "CH₃F"}, {"series": "A molecule breaks one of a surface atom's bonds (the etchant: CH₃F; the proton's relay: none; the surface: α-cristobalite SiO₂(101) with 4.9 single silanols per nm²; the site: 1; the atom's end groups: F; the atom's bonds to the solid: 3; the atom's replaced neighbours: 2 NH; the kind of bond: one to the solid)", "what_changes": "the bond", "here": "to *O (a back bond)"}, {"series": "A molecule breaks one of a surface atom's bonds (the etchant: CH₃F; the proton's relay: none; the surface: α-cristobalite SiO₂(101) with 4.9 single silanols per nm²; the site: 1; the atom's end groups: F; the atom's bonds to the solid: 3; the kind of bond: one to the solid)", "what_changes": "the atom's replaced neighbours, and where an atom has unlike bonds the one that breaks", "here": "2 NH, bond to *O (a back bond)"}], "method": {"slab": "The slab was cut from the bulk crystal, with two sheets of tetrahedra. Its lowest layers are held at the bulk's places, and their cut bonds are capped with H. Its top was annealed with the learned potential PET-MAD-S 1.6, and r²SCAN+rVV10 then chose among several forms. For this record DFT relaxed all but the 40 held atoms of the slab's 113 (Si₃₂N₂H₁₇O₆₁F), in a periodic cell of 12.86 by 12.86 Å at 99° (1.63 nm²) that is 22.5 Å high. The cell's sides and the held atoms' places were set beforehand, with our DFT code, another plane-wave PAW code.", "dft": "Plane-wave PAW DFT in VASP 6.6.1, with a cutoff of 500 eV, the Γ point alone, Gaussian smearing of 0.01 eV and a dipole correction. Each gas is one molecule in a box, at the same cutoff. The PAW datasets are VASP's C_GW_new, F_GW_new, H_GW, N_GW_new, O_GW_new and Si, whose projectors are applied in real space on slabs. Structures were converged on r²SCAN+rVV10's own forces, to 0.03 eV/Å unless a doubt says otherwise, by our optimiser, in which a learned potential only chooses the next point. Each energy is then a single point from a fresh start, with its total moment held at a whole number. Where a closed shell on a slab had orbitals that polarise easily, or a narrow gap, a start with opposed moments was tried too, and a triplet if that won, if the gap was narrow or, in r²SCAN+rVV10, if one atom had filled and empty levels close together. A molecule with a small gap was tried at other total moments. Other methods began from r²SCAN+rVV10's moments, and on a slab kept an open shell's total. The lowest state is given, and that search can miss a lower one. The values in HSE06-D3(BJ), rev-vdW-DF2 and RPBE are such single points on r²SCAN+rVV10's structures, and not those methods' own minima or saddles. RPBE has no dispersion term, so can put a state that dispersion binds, as it does a large adsorbed molecule, far too high. Short launches in RPBE start each run, seed its spins, and print the charges of r²SCAN+rVV10's orbitals, which they then hold still. Their energies and forces, of which VASP can warn, aren't used. HSE06's exact exchange is on VASP's coarser grid (PRECFOCK = Fast), which by an estimate puts about 1% of such cases off by 0.02 to 0.05 eV, or over 10% of a small value.", "search": "Paths were searched with the potential PET-MAD (PET-MAD-S 1.6, learned from r²SCAN without spin), with D3(BJ) added. From 1 choice of reacting atoms it relaxed 240 poses with the bonds half made, tried to climb from 3 of them to saddles, and drove the bonds from 78 other starts, and found 0 paths. A path, or another reaction altogether, may exist. Beside those counts, a second search from 23 new starts, with another learned potential, offered DFT no further path.", "zero_point_terms": "They are harmonic, from the vibrations of 13 atoms at and around the reacting bonds, with all the others held. DFT's are from central differences of 0.03 Å, which soften the turning of an X–H, so that a free H₂'s or HF's reads up to about 200i cm⁻¹. "}, "known_errors": ["Where 17 saddles from the same search were set against experiments, mostly for small molecules on silicon and metals, r²SCAN+rVV10's energy from the gas was off by 0.38 eV on average (70% of their mean size), and too low in 16. Against seven measured activation energies of eliminations from silanes, halodisilanes and germanes in the gas, r²SCAN+rVV10 with zero-point terms was off by 0.18 eV on average (8%), and missed our mark on the changes between like reactions (0.28 eV off, or about 100% of their mean size). On those molecules ωB97M-V (7%) and CCSD(T) (5%) met our marks. The highest step of one atom's removal didn't predict the measured activation energies of eight whole etches of Si and SiO₂, and missed our mark. Three of those, all by halogens or their atoms, had a stage for which no path to a stable product was found, and the other five were off by 0.8 eV on average (about 80%). These checks, and any counts of repeated searches, are from calculations in our DFT code, another code. The quickest 26 of 28 steps that were searched afresh in both codes had the same sort of outcome, though in one a search found only a part of the path. Their r²SCAN+rVV10 barriers and other energies differed by a mean 0.018 eV (under 2%), and by at most 0.05 eV but for two reaction energies (0.13 and 0.28 eV), whose searches probably found different products. The other 2 weren't compared.", "In a random 44 steps with a whole barrier, a harder search from another seed moved that by a mean 0.04 eV (3%), and lowered no highest saddle by over 0.05 eV, but in two it found only a barrier 0.3 or 0.5 eV (5 or 48%) higher. Of eight with a partial or stray path, it lowered one by 1.05 eV (75% of those barriers' mean). Of 11 with no barrier, it gave a saddle in one. ", "Energies are electronic ones, extrapolated to no smearing, with no zero-point, thermal or entropy terms and no spin–orbit coupling. They hold for this slab and coverage, and the slab's size wasn't varied for this case."], "reacting_bonds": {"mechanism_searched": "The reacting Si atom gains F, and the O atom from which it parts gains CH₃.", "where_the_product's_search_began": "directly", "bonds_to_form": ["Si81–F118", "O57–C114"], "bonds_to_break": ["F118–C114", "Si81–O57"]}, "outcome": "No path for this step was found, so the barrier is unknown. The search ended thus: “The search with the potential found no path.” The product is the lowest that a separate search with the potential found, relaxed by DFT.", "values": [{"quantity": "barrier", "definition": "No path was found.", "eV": null}, {"quantity": "reaction energy", "definition": "The energy of the surface after the step less that of the reactants apart. It's negative where the step releases energy.", "eV": {"r²SCAN+rVV10": 0.44, "HSE06-D3(BJ)": 0.59, "rev-vdW-DF2": 0.57, "RPBE": 1.38}, "agreement": "The slab's 3 methods with dispersion agree on the sign, and span 0.15 eV, or 34% of r²SCAN+rVV10's value. RPBE, without dispersion, has the same sign as r²SCAN+rVV10.", "zero_point_term_to_add_eV": {"r²SCAN+rVV10": 0.1}}], "states": {"about": "All of these are r²SCAN+rVV10's, unless a key names another method. An atom's number is its place in the cell, and a bonded neighbour is any atom within about 1.3 times the sum of the covalent radii, which at a saddle can be a mere contact. Energies count from the surface before the step, with any arriving gas far away. Stiff vibrations are the harmonic ones above 1300 cm⁻¹, of the atoms around the reacting bonds alone. A slab's gap and edges are those of the whole thin slab at its k-points, surface states and underside included, so they aren't the material's own. Where a molecule has no bound empty level, its LUMO is a state of its box. The dipole is the whole cell's, and is positive where its positive end is on top. Bader's charges are from VASP's smooth valence density, in basins that critic2 found, and in tests lay up to 0.23 e from those of our DFT code (about 6% of Si's, and 10% of H's). ", "in_order": [{"state": "the surface before the step", "is": "a minimum", "lengths_Å": {"Si81–O57": 1.62}, "stiff_vibrations_per_cm": [3494, 3522], "bonded_neighbours_Å": {"O57": "Si53 1.62, Si81 1.62", "Si81": "F113 1.60, O57 1.62, N78 1.70, N85 1.70"}, "bader_charges_e": {"O57": -1.63, "Si81": 3.19}, "gap_eV": {"r²SCAN+rVV10": 5.85, "HSE06-D3(BJ)": 6.77}, "band_edges_from_the_vacuum_eV": {"r²SCAN+rVV10": {"highest_filled": -7.32, "lowest_empty": -1.47}, "HSE06-D3(BJ)": {"highest_filled": -8.09, "lowest_empty": -1.32}}, "dipole_e_Å": 0.04, "angles_deg": {"Si81–O57–Si53": 135}}, {"state": "the arriving gas", "is": "a molecule of CH₃F", "lengths_Å": {"F118–C114": 1.39}, "stiff_vibrations_per_cm": [1467, 1481, 1483, 3018, 3108, 3110], "bonded_neighbours_Å": {"C114": "H117 1.09, H115 1.09, H116 1.09, F118 1.39", "F118": "C114 1.39"}, "bader_charges_e": {"C114": 0.56, "F118": -0.67}, "homo_lumo_gap_eV": {"r²SCAN+rVV10": 8.3, "HSE06-D3(BJ)": 9.04}}, {"state": "the surface after the step", "is": "a minimum", "energy_eV": 0.44, "lengths_Å": {"Si81–F118": 1.59, "O57–C114": 1.44, "F118–C114": 2.89, "Si81–O57": 3.47}, "bonded_neighbours_Å": {"O57": "C114 1.44, Si53 1.63", "Si81": "F113 1.58, F118 1.59, N78 1.69, N85 1.70", "C114": "H116 1.08, H115 1.08, H117 1.09, O57 1.44", "F118": "Si81 1.59"}, "bader_charges_e": {"O57": -1.38, "Si81": 3.19, "C114": 0.45, "F118": -0.85, "sum over the atoms from the gas": -0.28}, "gap_eV": {"r²SCAN+rVV10": 5.88, "HSE06-D3(BJ)": 6.75}, "band_edges_from_the_vacuum_eV": {"r²SCAN+rVV10": {"highest_filled": -7.27, "lowest_empty": -1.39}, "HSE06-D3(BJ)": {"highest_filled": -8.06, "lowest_empty": -1.3}}, "dipole_e_Å": 0.14}]}, "structures": {"about": "Positions in Å of the reacting groups and the atoms that hold them, with the vacuum along +z. The minima and saddles are r²SCAN+rVV10's. The slab is periodic in its plane, so two bonded atoms may be printed a cell apart.", "the surface before the step": "Si53 6.26 9.92 11.30; O57 5.21 11.10 11.66; N78 3.78 13.23 12.48; Si81 5.13 12.25 12.80; N85 6.52 13.21 12.98; F113 4.94 11.50 14.20", "the surface after the step": "Si53 6.35 9.88 11.32; O57 5.17 10.92 11.76; N78 4.03 13.43 12.27; Si81 4.93 13.83 13.64; N85 6.55 13.66 13.18; F113 4.53 15.21 14.29; C114 4.68 10.63 13.09; H115 4.25 9.63 13.14; H116 3.89 11.34 13.32; H117 5.48 10.72 13.83; F118 4.71 12.87 14.90"}, "run_times": ["relaxations with the learned potential PET-MAD and D3(BJ) (113 atoms): 74 s on 8 vCPUs (Intel Xeon).", "r²SCAN+rVV10 relaxation in VASP, with the learned potential PET-MAD choosing the steps (113 atoms): 506 s on 16 vCPUs (AMD EPYC).", "r²SCAN+rVV10 single point in VASP, after a rough start in RPBE, 3 runs (113 to 118 atoms): 270 to 379 s each on 32 vCPUs (AMD EPYC).", "search for the lowest product with the learned potential PET-MAD and D3(BJ) (118 atoms): 627 s on 16 vCPUs (AMD EPYC).", "search for the step's paths with the learned potential PET-MAD and D3(BJ), 2 runs (118 atoms): 13,783 to 20,098 s each on 16 vCPUs (AMD EPYC).", "starts for a second search with the learned potential PET-MAD and D3(BJ), 2 runs (118 atoms): 354 to 429 s each on 8 vCPUs (AMD EPYC).", "searches for saddles and their ends with a learned potential, and not DFT, 2 runs (118 atoms): 171 to 229 s each on one shared H100.", "r²SCAN+rVV10 relaxation in VASP, with the learned potential PET-MAD choosing the steps, 2 runs (113 to 118 atoms): 249 to 308 s each on 32 vCPUs (AMD EPYC, Intel Xeon).", "r²SCAN+rVV10 relaxation of a molecule in VASP, with the learned potential PET-MAD choosing the steps (5 atoms): 391 s on 8 vCPUs (AMD EPYC).", "r²SCAN+rVV10 single point of a molecule in VASP, after a rough start in RPBE (5 atoms): 122 s on 8 vCPUs (AMD EPYC).", "rev-vdW-DF2 single point of a molecule in VASP, after a rough start in RPBE (5 atoms): 35 s on 8 vCPUs (AMD EPYC).", "RPBE single point of a molecule in VASP, after a rough start in RPBE (5 atoms): 16 s on 8 vCPUs (AMD EPYC).", "HSE06-D3(BJ) single point of a molecule in VASP, after a rough start in RPBE (5 atoms): 29 s on 8 vCPUs (AMD EPYC).", "rev-vdW-DF2 single point in VASP, after a rough start in RPBE, 2 runs (113 to 118 atoms): 239 to 257 s each on 16 vCPUs (Intel Xeon).", "RPBE single point in VASP, after a rough start in RPBE, 2 runs (113 to 118 atoms): 125 to 177 s each on 16 vCPUs (AMD EPYC, Intel Xeon).", "HSE06-D3(BJ) single point in VASP, after a rough start in RPBE, 2 runs (113 to 118 atoms): 366 to 436 s each on 32 vCPUs (AMD EPYC, Intel Xeon).", "r²SCAN+rVV10 force constants by finite differences in VASP, 2 runs (113 to 118 atoms): 4,281 to 5,698 s each on 32 vCPUs (AMD EPYC, Intel Xeon).", "r²SCAN+rVV10 force constants by finite differences in VASP (5 atoms): 581 s on 8 vCPUs (AMD EPYC)."]}